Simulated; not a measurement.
{"formula": "Ni5GeO4(BO3)2", "space_group": "Pmc2_1", "property": "orbital make-up of the electronic states", "method": {"name": "r²SCAN+U (U = 2.4 eV on Ni), with Löwdin's projections of the states", "program": "our DFT code", "known_error": "In our tests on eleven compounds of Cr to Ni, VASP's U, which acts on other orbitals than our DFT code's, gave the d states 1 to 9 points more of the valence edge, in one made the lowest empty state another band's, and moved the d states' centre up by up to 0.4 eV and the anion's p down by up to 0.6 in the five where those were compared, while another choice of orbitals often changes a share by 10 to 60% of itself."}, "notes": ["Our DFT code projects the states on free atoms' orbitals, made orthogonal by Löwdin's method, and our own script averages over energy, so counts and shares are approximate.", "A shell's centre is the mean energy of the middle 80% of its filled states, over all its element's atoms, and its marks are the means around their 10% and 90% points. Its count includes its share of the bonds, so a formally empty shell has one too.", "What a shell has below the lowest energy that is counted, as in the 2s bands of N, O and F, is left out, so its count can be short.", "Energies are from the valence-band top, and states are counted down to −12 eV, or −17 for Ge 4s. A shell may have gaps between its marks, so its centre is a mean and needn't be a level. Weight in a distant band can pull a mark far out, and the centre too.", "The U lowers the filled states of the shell that it acts on and raises the empty ones, so these figures depend on its size.", "The shares of the highest filled and the lowest empty state are means over any states that are degenerate with them. Those within 0.3 eV can differ, since a flatter band nearby can outweigh that state.", "The rest of the states lies in shells that aren't named, such as most elements' outer s, or in no orbital, as between the atoms. Most metals' empty p shells aren't projected on, so their neighbours' counts and shares take in part of that weight.", "The remaining notes are on the crystal's structure and ground state.", "In our tests on oxides of divalent Mn or Ni, the gap in r²SCAN with a U was mostly too narrow, by up to 1.8 eV.", "r²SCAN+U can choose the wrong magnetic order, or give one to a crystal that really has none."], "caution": "The crystal's structure or ground state is in some doubt; see the notes after the results.", "structure": {"cell": {"a": 2.96, "b": 9.333, "c": 12.108}, "sites": [["Ni", "2a", 0, 0.2387, 0], ["Ni", "2a", 0, 0.2444, 0.2863], ["Ni", "2a", 0, 0.2414, 0.5656], ["Ni", "2b", 0.5, 0.0156, 0.3988], ["Ni", "2b", 0.5, 0.2343, 0.7875], ["Ge", "2b", 0.5, 0.4924, 0.1686], ["B", "2b", 0.5, 0.0268, 0.1446], ["B", "2b", 0.5, 0.4888, 0.422], ["O", "2a", 0, 0.1332, 0.859], ["O", "2a", 0, 0.152, 0.4275], ["O", "2a", 0, 0.3682, 0.1403], ["O", "2a", 0, 0.3789, 0.7019], ["O", "2b", 0.5, 0.0992, 0.0464], ["O", "2b", 0.5, 0.1046, 0.2408], ["O", "2b", 0.5, 0.1226, 0.6444], ["O", "2b", 0.5, 0.3668, 0.9236], ["O", "2b", 0.5, 0.4125, 0.3218], ["O", "2b", 0.5, 0.4145, 0.5227]], "relaxed_in": "r²SCAN+U (U = 2.4 eV on Ni)", "starting_structure": "a calculated one from the Materials Project"}, "values": {"filled_shells": {"Ni 3d": {"electrons_per_atom": 8.2, "centre_eV": -3.68, "lower_mark_eV": -6.4, "upper_mark_eV": -1.7}, "Ge 4s": {"electrons_per_atom": 0.7, "centre_eV": -10.63, "lower_mark_eV": -11.9, "upper_mark_eV": -7.1}, "Ge 4p": {"electrons_per_atom": 1.0, "centre_eV": -7.7, "lower_mark_eV": -9.6, "upper_mark_eV": -5.0}, "B 2p": {"electrons_per_atom": 1.0, "centre_eV": -6.96, "lower_mark_eV": -8.7, "upper_mark_eV": -3.9}, "O 2p": {"electrons_per_atom": 5.1, "centre_eV": -5.15, "lower_mark_eV": -8.5, "upper_mark_eV": -1.9}}, "shares_within_0.3_eV_of_the_valence_band_top_percent": {"O 2p": 64, "Ni 3d": 33, "the rest": 3}, "shares_within_0.3_eV_of_the_conduction_band_bottom_percent": {"Ge 4s": 41, "O 2p": 24, "Ni 3d": 3, "B 2p": 1, "the rest": 31}, "shares_of_the_highest_filled_state_percent": {"O 2p": 66, "Ni 3d": 33, "the rest": 1}, "shares_of_the_lowest_empty_state_percent": {"Ge 4s": 40, "O 2p": 19, "Ni 3d": 4, "B 2p": 1, "the rest": 36}, "other_spins_edge_below_the_valence_band_top_eV": 0.7, "other_spins_edge_above_the_conduction_band_bottom_eV": 0.04, "top_and_bottom_have_opposite_spins": false}, "ground_state": {"method": "r²SCAN+U", "program": "our DFT code", "energy_above_hull_meV_per_atom": 48, "magnetic_order": "ferrimagnetic", "kind_of_order_is_decided_in_this_method": false}, "notes_on_the_results": {"notes": ["The remaining notes are on the crystal's structure and ground state.", "The magnetic order is undecided, since the lowest states are too close to rank with confidence."]}, "run_times": {"this_property": ["Our DFT code, r²SCAN+U single point with density of states (36 atoms, 120 k-points, 570-point k-mesh for the density of states, spin-polarised): 6.0 min on 16 vCPUs (AMD EPYC)."]}}